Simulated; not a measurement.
{"formula": "MgCdTe2", "space_group": "I-42d", "property": "refractive index and optical absorption", "method": {"name": "r²SCAN+rVV10 by independent particles, moved to HSE06's gap, without excitons, local fields, phonons or spin–orbit coupling", "program": "dft", "known_error": "In our tests on 54 crystals with direct gaps over 1.2 eV, it missed the refractive index measured below the gap by 3% on average, while Abbe numbers were about a quarter too high, and absorption near the edge was often only half the measured."}, "notes": ["The onsets share the error of HSE06's gap. In our tests on 150 semiconductors to which it gave 1 to 4 eV, HSE06 missed the measured gap by 0.3 eV on average, and was up to about 1 eV too narrow in ionic ones.", "The remaining notes are on the crystal's structure and ground state.", "The gap in r²SCAN+rVV10 is typically 20 to 30% too narrow, by our tests.", "With spin–orbit coupling a gap in r²SCAN+rVV10 is usually too narrow, so it needn't be nearer the real one than the gap without."], "caution": "Some of these results are doubtful; see the notes after them.", "structure": {"cell": {"a": 6.471, "c": 12.977}, "sites": [["Mg", "4a", 0, 0, 0], ["Cd", "4b", 0, 0, 0.5], ["Te", "8d", 0.2441, 0.25, 0.125]], "relaxed_in": "r²SCAN+rVV10", "starting_structure": "a calculated one from the Materials Project"}, "values": {"refractive_index_at_long_wavelengths": 2.46, "electronic_permittivity": 6.04, "refractive_index_at_589_nm": 2.68, "birefringence_at_long_wavelengths": 0.004, "birefringence_at_589_nm": 0.006, "abbe_number": null, "onset_of_direct_absorption_at_1_per_μm_eV": 2.48, "onset_above_band_gap_eV": 0.03, "onset_of_direct_absorption_at_10_per_μm_eV": 3.43, "direct_absorption_at_589_nm_per_μm": 0, "efficiency_of_an_ideal_solar_cell_0.5_μm_thick_by_direct_absorption_percent": 12.5}, "ground_state": {"method": "r²SCAN+rVV10", "program": "dft", "energy_above_hull_meV_per_atom": 3, "magnetic_order": "none"}, "notes_on_the_results": {"notes": ["Every transition is moved up by 0.33 eV, which makes the least direct gap 2.45 eV, as in HSE06. That is also its band gap.", "The transition across r²SCAN+rVV10's least direct gap, at Γ, is allowed: its Kane energy 2|p|²/m is 11.90 eV, as a mean over polarisations. That is summed over the 3 transitions within about 0.03 eV of the lowest.", "The polarisations' onsets lie close together: their spread, from where one reaches 1 per μm to where all do, is 0.01 eV.", "Up to 9 eV, the mean ε₂, smoothed, has peaks of 8.1 at 3.9 eV, 13 at 5.4 eV and 9.4 at 6.4 eV.", "The mean index rises by 0.2590 from 656 to 486 nm, for an Abbe number of 6.5, which doesn't count, since the crystal absorbs at or near those wavelengths.", "Sunlight (AM1.5G) offers 6.8 mA/cm² above the band gap of 2.45 eV, of which a film 500 nm thick on a mirror, with no reflection at its front, absorbs 6.3. With only the radiative loss of a perfect absorber with that gap, a film's efficiency would be 12.5%.", "Spin–orbit coupling, which is left out, narrows the least direct gap by 0.29 eV, and may move the onsets by as much."]}, "run_times": {"this_property": ["HSE06 single point (8 atoms, 32 k-points): 13 s on 16 vCPUs (AMD EPYC).", "r²SCAN+rVV10 single point with independent-particle optics, 2 runs (8 atoms, 75 k-points): 25 s (1 k-point for the optics, 17 empty bands) and 78 s (47 empty bands) on 4 vCPUs (AMD EPYC).", "Together these used 10 vCPU-minutes."]}}